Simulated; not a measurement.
{"material": "amorphous Sn₄₀In₂₈Al₂₅Ga₇ oxide", "nominal_atomic_percent": {"Al": 9.26, "Ga": 2.59, "In": 10.37, "O": 62.96, "Sn": 14.81}, "how_its_cells_were_made": "The learned potential PET-MAD-S 1.6 cooled 6 melts of about 100 atoms (starting temperature 3500 to 4100 K) at 78 to 240 K/ps, with its pressure corrected to DFT's, to 45% of their starting temperature, and then to 300 K in a few ps. VASP, in r²SCAN+rVV10 without spin, then relaxed each glass's atoms and volume at 0 K. Springs kept the hot anions from pairing. So fast a quench leaves more disorder than a real glass has, and the composition may really crystallise or unmix.", "cell": "Number 6 of 6. One cell's values scatter about the glass's.", "atoms_in_the_cell": {"Al": 9, "Ga": 2, "In": 11, "O": 63, "Sn": 15}, "structure": {"method": "A learned potential's quench, last relaxed in r²SCAN+rVV10 by our DFT code.", "cubic_cell_side_angstrom": 10.828, "positions_angstrom": {"Al": [[1.27, 3.75, 8.45], [10.6, 9.02, 9.4], [6.23, 8.15, 9.02], [5.99, 0.14, 5.8], [10.07, 10.42, 4.55], [5.51, 3.1, 5.67], [0.47, 2.49, 5.15], [2.38, 8.24, 5.5], [8.32, 9.61, 7.42]], "Ga": [[1.82, 0.7, 10.38], [7.28, 1.73, 7.92]], "In": [[9.08, 3.96, 6.85], [5.27, 10.61, 2.9], [3.5, 7.86, 0.9], [0.28, 0.72, 7.63], [5.48, 1.29, 10.42], [8.49, 7.45, 5.25], [1.7, 6.73, 8.54], [9.45, 2.45, 9.94], [3.07, 5.24, 5.66], [10.25, 8.16, 1.86], [5.7, 5.52, 3.46]], "O": [[6.25, 3.59, 4.09], [4.46, 2.54, 0.78], [5.0, 6.92, 2.03], [4.86, 5.24, 10.13], [9.65, 3.18, 4.99], [10.38, 4.39, 8.61], [9.63, 5.8, 5.93], [9.88, 9.16, 0.12], [4.97, 4.49, 6.64], [7.27, 2.8, 6.22], [7.39, 6.81, 9.97], [1.18, 2.65, 6.88], [3.59, 1.19, 3.15], [7.43, 1.03, 9.72], [8.51, 2.84, 2.38], [10.51, 7.3, 8.91], [1.47, 7.09, 1.45], [7.43, 8.13, 7.02], [7.82, 5.2, 7.94], [1.35, 4.1, 4.68], [2.91, 7.88, 9.75], [5.44, 6.82, 8.03], [9.17, 9.39, 5.62], [1.77, 4.9, 10.03], [9.86, 10.0, 8.16], [9.17, 0.78, 3.56], [7.33, 0.15, 6.92], [6.34, 0.11, 1.15], [8.27, 4.15, 10.44], [5.43, 8.38, 10.63], [2.43, 0.25, 7.38], [5.47, 9.53, 4.99], [7.35, 5.71, 2.08], [5.1, 1.46, 6.61], [3.76, 4.86, 3.68], [10.55, 4.83, 2.67], [3.85, 7.22, 5.54], [2.42, 3.97, 1.53], [1.27, 9.96, 9.5], [6.57, 6.76, 4.87], [2.07, 8.39, 7.25], [10.58, 3.3, 0.79], [6.44, 0.93, 4.27], [6.0, 2.88, 8.76], [9.73, 7.18, 3.58], [3.55, 9.59, 2.05], [2.39, 9.76, 4.73], [1.96, 5.1, 7.4], [0.16, 9.82, 3.1], [7.6, 9.31, 9.2], [1.51, 6.83, 4.94], [3.58, 2.89, 5.31], [3.03, 3.05, 8.76], [0.76, 1.94, 9.4], [9.18, 2.07, 7.91], [9.9, 6.08, 0.5], [7.9, 8.69, 1.63], [0.08, 0.75, 5.57], [5.05, 9.28, 7.86], [9.37, 0.87, 0.53], [1.05, 1.92, 3.49], [1.29, 0.71, 1.29], [3.61, 0.29, 9.89]], "Sn": [[2.08, 10.62, 3.0], [10.35, 1.64, 2.06], [9.09, 5.84, 9.41], [3.16, 9.55, 8.56], [0.9, 5.2, 1.04], [6.66, 7.28, 0.96], [8.01, 10.21, 0.16], [8.84, 4.55, 1.5], [5.54, 7.88, 6.24], [7.9, 2.32, 4.22], [0.06, 5.69, 4.41], [2.88, 3.08, 3.33], [3.54, 3.9, 10.59], [3.22, 1.98, 7.07], [5.87, 4.9, 8.42]]}}, "density": {"method": "The volume that VASP's r²SCAN+rVV10 gave after the learned potential's quench.", "known_error": "It was 4% from the measured density (root mean square) in 45 oxide glasses and dense films.", "g_per_cm3": 5.8}, "thermal_conductivity": {"method": "Calculated by the harmonic theory of Allen and Feldman, in r²SCAN+rVV10 without spin, by our plane-wave PAW DFT code. That relaxed the cell's atoms again at its volume, to 0.003 eV/Å, and found its force constants by perturbation theory, at 500 eV and Γ. They were interpolated to 4×4×4 wavevectors, with the long-ranged forces of the Born charges. A mode's diffusivity sums its couplings to the others by the heat flux, and we gave that sum's delta function a Gaussian's standard deviation of 1.2 meV, which is four spacings of the lower half of the modes. The modes have Bose–Einstein statistics, and the structure is frozen at every temperature. Anharmonicity, the long free paths of sound waves, any electrons' heat and a film's interfaces are left out.", "known_error": "It usually reads low, and it failed its check on films. For about 55 bulk oxide glasses at room temperature, it gave a median 0.8 of the measured value, and 0.65 to 1.1 for eight in ten. About a quarter of those were measured as diffusivities, which we multiplied by our own heat capacities. For 19 oxide and nitride films the median was 0.8 too, but that range was 0.5 to 1.6, and it predicted the changes between one laboratory's films no better than assuming none. In–Zn and In–Ga–Zn oxides read 0.45 to 0.75, and no oxide of Hf or Zr could be checked. Other temperatures are nearly unchecked, and the cold values can be much lower still, as Si₃N₄'s was at 100 K.", "at_300_k_w_per_m_k": 0.751, "along_x_y_and_z_at_300_k_w_per_m_k": [0.764, 0.733, 0.755], "by_temperature_w_per_m_k": {"100 K": 0.395, "150 K": 0.533, "200 K": 0.631, "250 K": 0.701, "300 K": 0.751, "400 K": 0.813, "500 K": 0.848, "600 K": 0.869}}, "dielectric_response": {"method": "Perturbation theory in r²SCAN+rVV10 by our DFT code, on a shifted 2×2×2 mesh, with the ions' part from the harmonic modes at Γ. One soft mode can dominate that part in a cell.", "known_error": "These weren't themselves checked against measurements. In 356 oxide cells both constants were a median 2% above those of a method in VASP, whose static constant erred by about 25% against measured oxides. That one was 1.6 to 1.8 times too high for five of nine films with much La or Zr, and only 0.4 to 0.6 of the four highest measured constants, those of Nb₂O₅, SrTa₂O₆, LaLuO₃ and a bismuth borate.", "electronic_dielectric_constant": 3.86, "static_dielectric_constant": 11.4, "mean_born_charges_e": {"Al": 2.89, "Ga": 2.95, "In": 3.29, "O": -2.03, "Sn": 3.97}}, "notes_on_the_results": {"remarks": ["1 of the 6 melts showed Bragg peaks at first, and ended amorphous only when cooled again, faster."]}, "run_times": ["r²SCAN+rVV10 relaxation, perturbation theory with a field and Allen–Feldman sums in our DFT code (100 atoms): 613 s on 16 vCPUs (AMD EPYC)."]}